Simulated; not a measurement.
{"formula": "InGa7Sb8", "space_group": "F-43m", "property": "pair of antisites", "of": {"defect": "Ga and In on each other's sites", "charge": 0}, "method": {"name": "r²SCAN+rVV10 supercell, relaxed in a fixed cell", "program": "dft", "known_error": "It wasn't checked against measurement; in seven tests a larger cell changed it by up to 0.34 eV, and may change it by more where the two atoms aren't neighbours or leave their sites."}, "notes": ["Two nearby atoms of unlike elements, from among Ga, In and Sb, were exchanged in a supercell of 64 atoms that repeats every 12.3 Å, and all atoms were relaxed in the fixed cell.", "Only the neutral defect was calculated, though in a crystal with a gap a charged one may cost less.", "An element's sites are numbered in the order in which the structure lists them.", "The values leave out spin–orbit coupling.", "The remaining notes are on the crystal's structure and ground state.", "With spin–orbit coupling a gap in r²SCAN+rVV10 is usually too narrow, so it needn't be nearer the real one than the gap without."], "caution": "The crystal's structure or ground state is in some doubt; see the notes after the results.", "structure": {"cell": {"a": 12.317}, "sites": [["In", "4a", 0, 0, 0], ["Ga", "4b", 0.5, 0.5, 0.5], ["Ga", "24g", 0.0002, 0.25, 0.25], ["Sb", "16e", 0.375, 0.375, 0.375], ["Sb", "16e", 0.8707, 0.8707, 0.8707]], "relaxed_in": "r²SCAN+rVV10", "starting_structure": "an ordered model of a disordered alloy, made by putting other elements into a structure from the Materials Project or the Crystallography Open Database and relaxing it with the learned potential PET-OMat"}, "values": {"energy_to_exchange_two_nearby_atoms_eV": -0.18}, "ground_state": {"method": "r²SCAN+rVV10", "program": "dft", "energy_above_hull_meV_per_atom": 10, "magnetic_order": "none"}, "notes_on_the_results": {"notes": ["The cheapest pair is Ga1–In (6.16 Å), whose exchange takes −0.18 eV. Since that is below zero, the crystal is lower with some atoms exchanged than in this order.", "The mean distance to the atoms that were nearest to each site goes from 2.67 to 2.79 Å with In on Ga1's site (4 Sb) and from 2.76 to 2.63 Å with Ga on In's site (4 Sb).", "The crystal's gap in r²SCAN+rVV10 is 0.26 eV, and the swap leaves no level deep in it, and no free electrons or holes.", "A learned potential (PET-OMat) gave DFT its first guesses, and found no other low minimum by pushing the atoms around this pair, leaving aside any in which it goes back. Also relaxed: Ga2–In (4.35 Å), 0.03 eV higher. Further pairs were relaxed only with that potential, which puts Ga1–Sb1 (2.67 Å), Ga2–Sb1 (2.67 Å), Ga2–Sb2 (2.64 Å) and 3 more higher, though it can misrank them.", "The remaining notes are on the crystal's structure and ground state.", "In r²SCAN+rVV10, a gap as narrow as this crystal's is often half the real one, or less."]}, "run_times": {"this_property": ["The learned potential PET-OMat, relaxations of a supercell with an antisite pair (64 atoms, 8 defect positions): 39 s on 16 vCPUs (AMD EPYC).", "r²SCAN+rVV10 relaxation in a fixed cell, 3 runs (64 atoms, 2×2×2 k-mesh): from 42 s (4 steps) to 51 s (5 steps) on 16 vCPUs (AMD EPYC), summing to 2.4 min.", "r²SCAN+rVV10 single point, 6 runs (64 atoms): from 51 s (3×3×3 k-mesh) to 89 s (2×2×2 k-mesh, spin-polarised) on 16 vCPUs (AMD EPYC), summing to 7.3 min.", "r²SCAN+rVV10 single point, 2 runs (16 atoms): 15 s (32 k-points) and 22 s (108 k-points) on 4 vCPUs (AMD EPYC).", "Together these used 2.8 vCPU-hours.", "Its runs, timed or not, include those on the perfect crystal."]}}